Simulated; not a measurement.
{"guest": "S", "face": "C54-TiSi₂(111)", "about": "S on the face and between the atoms under it. That bears on whether it gathers at the face of a growing film of TiSi2, or is buried in it. The face was cut from the crystal with a = 4.81, b = 8.27, c = 8.54 Å, with Si outermost.", "coverage": "1 S atom in the cell, or 1.5 on each nm²", "method": "Plane-wave PAW DFT in VASP 6.6.1, with its usual datasets at 450 eV. rev-vdW-DF2 made the structures, from the proposals of the learned potential PET-MAD. RPBE, BEEF-vdW and r²SCAN+rVV10 are single points on those, with all lengths scaled to each one's own lattice. The face is an ideal one, in a small cell with no other defect, and energies are electronic unless they say otherwise. The slab is Ti18Si36, 10.6 Å thick with its lowest 15 atoms held, in a cell of 0.68 nm² by 24.4 Å. Its k-mesh is 3×2 shifted for structures and 5×4 shifted for energies, which are extrapolated from a Gaussian smearing of 0.2 eV, and have a dipole correction. The slab's runs have no spin, and each state was tested for a magnet from one start in rev-vdW-DF2. As the clean slab relaxed, an atom moved by 1.07 Å from the ideal cut. Against rev-vdW-DF2's, lengths are +0.7% in RPBE, -0.1% in BEEF-vdW, -0.4% in r²SCAN+rVV10. A depth is measured from the surface that a ball of radius 4 Å traces as it rolls over the film's nuclei. An atom is on the face where that is negative, shallow down to 2.15 Å, and deep from there to 4.3 Å.", "search": "PET-MAD relaxed 224 starts of the atom, on the face and under it, and found 17 minima that leave the other atoms on their sites. DFT relaxed the lowest few of each zone, and also started in up to three shallow holes where PET-MAD has no minimum. A zone's state is the lowest that ended there. Any structure in which whole planes of the film had slid was set aside, even if lower, since these values are for the unfaulted film. PET-MAD then tried 96 bands between near minima, and 48 pushes of the atom. A top is the highest saddle that DFT converged on the lowest route that was found between two states, and was followed down on both sides. A route may begin at any site on the face whose depth is less than −0.8 Å, since moves along the face are taken to be easier. A lower state or route may exist, and a hop this near the face needn't have the bulk's barrier. Last, as a test, each buried state with a film atom over 0.6 Å off its clean site was shaken at random, by about 0.08 Å an atom, and relaxed again. One such shake can miss an unstable state.", "known_errors": ["Our check against measurements, mostly quoted ones, had only lone atoms in pure metals, with no halogen and only two on a lattice site. It added the interstitials' zero-point energies. For the deepest H's energy against the enthalpy of solution in the bulk, in 14 cases (H), rev-vdW-DF2 was off by a mean 0.11 eV (24% of their mean size), and by 21% in the changes between them, which met our mark. The first figure is 42% in RPBE, 52% in BEEF-vdW and 23% in r²SCAN+rVV10. For the face's state against the deepest, beside the enthalpy of segregation, in 15 cases (C, S, Si and H), rev-vdW-DF2 was off by a mean 0.29 eV (23% of their mean size), and by 56% in the changes between them, which missed our mark. The first figure is 25% in RPBE, 25% in BEEF-vdW and 30% in r²SCAN+rVV10. Those on a lattice site were off by 0.70 eV (50%) and 0.75 eV (79%), against measurements that we had marked beforehand as weak.", "For the barriers against measured ones, most of which are of diffusion in the bulk and were set beside the inner hop's, in 15 cases (C, H, N and O), rev-vdW-DF2 was off by a mean 0.24 eV (18% of their mean size), and by 34% in the changes between them, which missed our mark. The first figure is 17% in RPBE, 19% in BEEF-vdW and 19% in r²SCAN+rVV10.", "In random samples, the differences between a case's states and tops moved by a mean 0.01 eV (1% of their mean size) and at most 0.10 eV, in 174 cases, with two more k-points each way in rev-vdW-DF2. Lone atoms' formation energies then moved by a mean 0.01 eV (1% of their mean size) and at most 0.14 eV, in 171 cases. The Bader charges' grid wasn't tested.", "Our DFT code, a second code with its own datasets, differed on the energies between states and tops by a mean 0.02 eV (1% of their mean size) and at most 0.14 eV, in 122 cases, and in r²SCAN+rVV10 by a mean 0.02 eV (1% of their mean size) and at most 0.15 eV, in 122 cases. It didn't repeat the formation energies.", "On lattice sites, a larger slab moved those differences in rev-vdW-DF2 by a mean 0.11 eV (13% of their mean size) and at most 0.53 eV, in 18 cases, and the formation energies by a mean 0.09 eV (5% of their mean size) and at most 0.59 eV, in 20 cases.", "Between the atoms, a larger slab moved those differences in rev-vdW-DF2 by a mean 0.08 eV (4% of their mean size) and at most 0.37 eV, in 9 cases, and the formation energies by a mean 0.05 eV (4% of their mean size) and at most 0.20 eV, in 9 cases.", "With three times the starts, on the same potential, 1 of 119 states and 1 of 15 tops were new or over 0.05 eV lower."], "states": {"on the face": {"formation_energy_eV": {"from": "H2S less H2, in the gas", "rev-vdW-DF2": -1.41, "RPBE": -0.96, "BEEF-vdW": -1.23, "r²SCAN+rVV10": -1.32, "range": "0.45 eV, 37% of their mean size", "signs": "agree"}, "in_rev-vdW-DF2": {"depth_Å": -1.93, "height_over_the_clean_face's_outermost_atoms_Å": 1.18, "nearest_neighbours_Å": {"Si": [2.17, 2.3], "Ti": [2.5]}, "bader_charge_e": -1.16, "largest_move_of_a_film_atom_Å": 0.48, "strain_energy_of_the_film_without_its_guests_on_the_structures_mesh_eV": 0.36, "wavenumbers_cm-1": "169 223 341", "it_and_its_neighbours_Å": "S 0.00 0.00 1.18; Si 0.68 -1.77 0.13; Si 0.98 1.00 -0.64; Ti -1.35 -0.09 -0.92"}}, "shallow": {"formation_energy_eV": {"from": "H2S less H2, in the gas", "rev-vdW-DF2": 1.64, "RPBE": 2.34, "BEEF-vdW": 2.13, "r²SCAN+rVV10": 2.02, "range": "0.70 eV, 34% of their mean size", "signs": "agree"}, "energy_over_that_on_the_face_eV": {"rev-vdW-DF2": 3.05, "RPBE": 3.29, "BEEF-vdW": 3.37, "r²SCAN+rVV10": 3.35, "range": "0.32 eV, 10% of their mean size", "signs": "agree"}, "in_rev-vdW-DF2": {"depth_Å": 1.89, "height_over_the_clean_face's_outermost_atoms_Å": -2.57, "nearest_neighbours_Å": {"Si": [2.16, 2.22], "Ti": [2.34, 2.46, 2.65]}, "bader_charge_e": -1.43, "largest_move_of_a_film_atom_Å": 1.32, "strain_energy_of_the_film_without_its_guests_on_the_structures_mesh_eV": 2.92, "wavenumbers_cm-1": "229 293 393", "it_and_its_neighbours_Å": "S 0.00 0.00 -2.57; Si 0.57 -1.86 -3.51; Si -2.18 -0.37 -2.35; Ti 0.62 0.82 -0.47; Ti -1.14 0.58 -4.67; Ti -0.24 -2.14 -1.04"}}, "deep": {"formation_energy_eV": {"from": "H2S less H2, in the gas", "rev-vdW-DF2": 3.76, "RPBE": 4.39, "BEEF-vdW": 4.24, "r²SCAN+rVV10": 4.25, "range": "0.63 eV, 15% of their mean size", "signs": "agree"}, "energy_over_that_on_the_face_eV": {"rev-vdW-DF2": 5.17, "RPBE": 5.35, "BEEF-vdW": 5.47, "r²SCAN+rVV10": 5.57, "range": "0.40 eV, 7% of their mean size", "signs": "agree"}, "in_rev-vdW-DF2": {"depth_Å": 3.8, "height_over_the_clean_face's_outermost_atoms_Å": -4.61, "nearest_neighbours_Å": {"Ti": [2.14, 2.47, 2.58], "Si": [2.18, 2.27, 2.29]}, "bader_charge_e": -1.58, "largest_move_of_a_film_atom_Å": 0.61, "strain_energy_of_the_film_without_its_guests_on_the_structures_mesh_eV": 3.44, "wavenumbers_cm-1": "256 273 480", "it_and_its_neighbours_Å": "S 0.00 0.00 -4.61; Ti 1.35 -1.66 -4.62; Si -0.85 1.20 -6.22; Si -1.77 -0.10 -3.20; Si 1.37 0.78 -2.95; Ti -1.95 -1.19 -5.57; Ti 1.76 1.65 -5.51"}}}, "barriers": {"rates": "By transition-state theory for one atom, at kT/h over the highest in free energy of the top and the two states, with no tunnelling or count of equivalent paths. Only that atom vibrates, harmonically and as in rev-vdW-DF2, with modes under 50 cm⁻¹ raised to that. At a top it has the two modes across its own motion.", "°C": [200, 300, 400], "from the face to the shallow state": {"route": "PET-MAD's route has 4 saddles, of which DFT tried the highest 3. DFT tried the tops of 3 routes.", "inward": {"barrier_eV": {"rev-vdW-DF2": 3.42, "RPBE": 3.57, "BEEF-vdW": 3.68, "r²SCAN+rVV10": 3.72, "range": "0.30 eV, 8% of their mean size"}, "rev-vdW-DF2_zero_point_change_to_the_top_eV": 0.0, "rev-vdW-DF2_prefactor_at_300_°C_per_s": "2.9e+12", "log10_rate_constant_per_s": {"rev-vdW-DF2": [-24.0, -17.6, -13.1], "RPBE": [-25.6, -18.9, -14.3], "BEEF-vdW": [-26.7, -19.9, -15.1], "r²SCAN+rVV10": [-27.2, -20.2, -15.4], "range": [3.2, 2.6, 2.3]}}, "outward": {"no_single_barrier_or_rate": "In rev-vdW-DF2 on the structures' mesh, the route passes a minimum 2.10 eV under this state, at a depth of 0.0 Å, from which it has to climb 0.66 eV. That minimum would hold the atom, and the top's height wouldn't give the time that this way takes.", "top_over_this_state_eV": {"rev-vdW-DF2": 0.37, "RPBE": 0.28, "BEEF-vdW": 0.31, "r²SCAN+rVV10": 0.37, "range": "0.09 eV, 27% of their mean size"}}, "top_in_rev-vdW-DF2": {"depth_Å": 1.36, "height_over_the_clean_face's_outermost_atoms_Å": -1.1, "nearest_neighbours_Å": {"Ti": [2.24, 2.34, 2.37], "Si": [2.29, 2.56, 2.73]}, "bader_charge_e": -1.26, "largest_move_of_a_film_atom_Å": 2.11, "strain_energy_of_the_film_without_its_guests_on_the_structures_mesh_eV": 4.07, "wavenumbers_cm-1": "353 369", "it_and_its_neighbours_Å": "S 0.00 0.00 -1.10; Ti -1.15 1.25 0.35; Si 0.33 -0.80 1.02; Ti 2.02 1.17 -0.96; Ti -1.69 -1.65 -0.97; Si 1.41 0.18 -3.24; Si -1.06 -0.83 -3.47"}, "minima_on_its_two_sides_in_rev-vdW-DF2": {"outer": {"is": "with one of the film's atoms moved by over 1.5 Å", "depth_Å": -0.01, "eV_against_the_top_on_the_structures_mesh": -2.44}, "inner": {"is": "with one of the film's atoms moved by over 1.5 Å", "depth_Å": 1.39, "eV_against_the_top_on_the_structures_mesh": -0.24}}}, "from the shallow state to the deep state": {"route": "PET-MAD's route has 2 saddles, of which DFT tried the highest 1.", "inward": {"no_single_barrier_or_rate": "In rev-vdW-DF2 on the structures' mesh, the route passes a minimum 1.36 eV under this state, at a depth of 2.5 Å, from which it has to climb 3.60 eV. That minimum would hold the atom, and the top's height wouldn't give the time that this way takes.", "top_over_this_state_eV": {"rev-vdW-DF2": 2.24, "RPBE": 2.13, "BEEF-vdW": 2.19, "r²SCAN+rVV10": 2.29, "range": "0.16 eV, 7% of their mean size"}}, "outward": {"no_single_barrier_or_rate": "In rev-vdW-DF2 on the structures' mesh, the route passes a minimum 3.48 eV under this state, at a depth of 2.5 Å, from which it has to climb 1.36 eV. That minimum would hold the atom, and the top's height wouldn't give the time that this way takes.", "top_over_this_state_eV": {"rev-vdW-DF2": 0.12, "RPBE": 0.08, "BEEF-vdW": 0.08, "r²SCAN+rVV10": 0.07, "range": "0.05 eV, of values near zero"}}, "top_in_rev-vdW-DF2": {"depth_Å": 3.31, "height_over_the_clean_face's_outermost_atoms_Å": -4.2, "nearest_neighbours_Å": {"Ti": [2.21, 2.48], "Si": [2.23, 2.26, 2.28]}, "bader_charge_e": -1.5, "largest_move_of_a_film_atom_Å": 1.06, "strain_energy_of_the_film_without_its_guests_on_the_structures_mesh_eV": 3.54, "wavenumbers_cm-1": "240 341", "it_and_its_neighbours_Å": "S 0.00 0.00 -4.20; Ti 1.52 -1.54 -4.64; Si -1.92 -0.34 -3.12; Si -0.43 1.07 -6.15; Si 1.83 0.70 -3.05; Ti -1.67 -1.25 -5.56"}, "minima_on_its_two_sides_in_rev-vdW-DF2": {"outer": {"is": "with one of the film's atoms moved by over 1.5 Å", "depth_Å": 2.53, "eV_against_the_top_on_the_structures_mesh": -3.6}, "inner": {"is": "deep", "depth_Å": 3.79, "eV_against_the_top_on_the_structures_mesh": -0.13}}}}, "doubts": ["Some of these results are doubtful; see the notes after them."], "notes_on_the_results": {"doubts": ["The shallow state has one of the film's atoms 1.3 Å off its site, so its energy includes that rearrangement.", "The shallow state isn't the lowest that was found. A structure with one of the film's atoms moved by over 1.5 Å lies 0.73 eV lower, in rev-vdW-DF2 on the structures' mesh, and such structures weren't sought for themselves.", "The deep state isn't the lowest that was found. A structure with one of the film's atoms moved by over 1.5 Å lies 3.65 eV lower, in rev-vdW-DF2 on the structures' mesh, and such structures weren't sought for themselves."]}, "run_times": ["rev-vdW-DF2 single points on a crystal at several volumes in VASP (6 atoms): 784 s on 16 vCPUs (AMD EPYC).", "RPBE single points on a crystal at several volumes in VASP (6 atoms): 281 s on 16 vCPUs (AMD EPYC).", "BEEF-vdW single points on a crystal at several volumes in VASP (6 atoms): 917 s on 16 vCPUs (AMD EPYC).", "r²SCAN+rVV10 single points on a crystal at several volumes in VASP (6 atoms): 1,004 s on 16 vCPUs (AMD EPYC).", "a search with the learned potential PET-MAD, 6 runs (54 to 55 atoms): 18 to 5,120 s each on 16 vCPUs (AMD EPYC, Intel Xeon).", "rev-vdW-DF2 relaxation of a slab in VASP, with the learned potential PET-MAD choosing the steps, 17 runs (54 to 55 atoms): 304 to 1,705 s each on 16 vCPUs (AMD EPYC, Intel Xeon).", "rev-vdW-DF2 single point on a slab in VASP, with Bader's charges by critic2, 7 runs (54 to 55 atoms): 620 to 1,413 s each on 16 vCPUs (AMD EPYC).", "RPBE, BEEF-vdW and r²SCAN+rVV10 single points on a slab in VASP, 6 runs (54 to 55 atoms): 1,650 to 4,524 s each on 16 vCPUs (AMD EPYC).", "rev-vdW-DF2 test for spin in VASP (54 atoms): 1,102 s on 16 vCPUs (AMD EPYC).", "rev-vdW-DF2 test for spin, force constants of a guest, and single point without it in VASP, 5 runs (55 atoms): 851 to 1,992 s each on 16 vCPUs (AMD EPYC, Intel Xeon).", "rev-vdW-DF2 search for a saddle in VASP, with the learned potential PET-MAD choosing the steps, 7 runs (55 atoms): 568 to 1,194 s each on 16 vCPUs (AMD EPYC, Intel Xeon).", "rev-vdW-DF2 relaxations from a saddle's two sides in VASP, with the learned potential PET-MAD choosing the steps, 2 runs (55 atoms): 1,722 to 2,409 s each on 16 vCPUs (AMD EPYC).", "rev-vdW-DF2 relaxation of a molecule, and its single points in four functionals, in VASP, 2 runs (2 to 3 atoms): 132 to 206 s each on 16 vCPUs (AMD EPYC)."]}